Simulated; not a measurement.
{"formula": "Cr4Rh2Ir3", "space_group": "C2/m", "property": "plasma frequency and Fermi velocity", "method": {"name": "r²SCAN", "program": "The DFT code and BoltzTraP2 26.3.1", "known_error": "In our tests on 28 metals, its plasma frequencies missed the measured ones by 13% in the median and were mostly too high, most of all in the magnets Fe and FeSn, at 1.7 and 2.6 times the measured."}, "notes": ["BoltzTraP2 interpolated the bands from 5201 irreducible k-points. The sums over the Fermi surface are at 300 K, without spin–orbit coupling. The plasma frequency is Drude's, unscreened. All electrons are taken to have one mean free path λ, which isn't calculated. Correlations that make electrons heavier are left out.", "These are the figures of the magnetic order that is given, and can change much with that order.", "The remaining notes are on the crystal's structure and ground state.", "r²SCAN puts the magnetic metals Cr, Fe and Co too low in energy beside many of their compounds, so one that has been made can seem unstable, most of all where that element is among its competing phases.", "r²SCAN can give a metal moments that are too large, or that the real one lacks, and can choose the wrong order.", "r²SCAN's large moments on Cr made several metals' volumes over 5% too large in our tests."], "structure": {"cell": {"a": 8.408, "b": 3.813, "c": 8.042, "beta": 107.57}, "sites": [["Cr", "4i", 0.0068, 0, 0.3307], ["Cr", "4i", 0.3348, 0, 0.109], ["Rh", "4i", 0.3295, 0, 0.7769], ["Ir", "2a", 0, 0, 0], ["Ir", "4i", 0.3372, 0, 0.4458]], "relaxed_in": "r²SCAN", "starting_structure": "a calculated one from the Alexandria database"}, "values": {"plasma_frequency_eV": 2.93, "rms_fermi_velocity_1e5_m_per_s": 2.3, "resistivity_times_mean_free_path_1e-16_ohm_m2": 14.7, "lowest_plasma_frequency_eV": 2.31, "highest_plasma_frequency_eV": 3.49, "resistivity_times_mean_free_path_along_best_axis_1e-16_ohm_m2": 10.7, "resistivity_times_mean_free_path_along_worst_axis_1e-16_ohm_m2": 22.3}, "ground_state": {"method": "r²SCAN", "program": "dft", "energy_above_hull_meV_per_atom": 38, "magnetic_order": "antiferromagnetic"}, "notes_on_the_results": {"notes": ["The plasma frequency is 3.49 eV along b, 2.87 at 2° from the normal to the bc plane and 2.31 at 2° from c, with a root mean square of 2.93. On their own k-mesh, these sums have 0.85 states per eV and atom at the Fermi level.", "The resistivity times λ is 10.7 × 10⁻¹⁶ Ω m² along b, 15.3 at 3° from the normal to the bc plane and 22.3 at 3° from c, with a harmonic mean of 14.7."]}, "run_times": {"this_property": ["r²SCAN single point with band energies, 30 runs (18 atoms, 392 k-points, spin-polarised): from 35 s (bands at 82 k-points) to 4.3 min (bands at 325 k-points) on 16 vCPUs, summing to 44 min.", "BoltzTraP2, band interpolation and Boltzmann transport, 4 runs (18 atoms, 30 bands): from 7 s (82 irreducible k-points) to 26 s (1,828 irreducible k-points) on 4 vCPUs (AMD EPYC), summing to 51 s.", "BoltzTraP2, band interpolation and Boltzmann transport (18 atoms, 30 bands, 5,201 irreducible k-points): 85 s on 32 vCPUs (Intel Xeon).", "Together these used 12 vCPU-hours."]}}